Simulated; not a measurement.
{"formula": "CePdSn", "space_group": "P-62m", "property": "Bader charges", "method": {"name": "r²SCAN, with Bader's analysis of the density", "program": "our DFT code", "known_error": "In our tests on over 100 crystals, our DFT code's and VASP's mean charges of an element differed by 0.01 e in the median, and by about 0.3 e at most, in perchlorates, where our DFT code's match a calculation with all the electrons."}, "notes": ["Sites are numbered by element in the order of the structure's list, and are given only where an element's atoms differ by 0.05 e or more.", "A Bader charge is not an oxidation state: in a salt it's usually smaller, and in an alloy it also counts how the atoms share the space.", "Our own script averages the atoms' charges, and gives any maximum of the density on a bond between two like atoms of a non-metal or metalloid to those atoms.", "Electrons between the atoms, as in an electride, count as an atom's unless the density has a maximum there.", "The values leave out spin–orbit coupling.", "The remaining notes are on the crystal's structure and ground state.", "r²SCAN leaves the 4f electron of trivalent Ce at the Fermi level, which can make an insulator a metal. A partly filled 4f shell has several states in r²SCAN, and a calculation can end in one that is up to 0.1 eV per atom above the lowest.", "r²SCAN can give a metal moments that are too large, or that the real one lacks, and can choose the wrong order."], "caution": "The crystal's structure or ground state is in some doubt; see the notes after the results.", "values": {"mean_charges_e": {"Ce": 1.42, "Pd": -1.12, "Sn": -0.3}, "charges_of_unlike_sites_e": {"Pd1": -0.97, "Pd2": -1.2}, "mean_basin_volumes_Å3": {"Ce": 21.5, "Pd": 23.4, "Sn": 25.2}}, "structure": {"cell": {"a": 7.616, "c": 4.185}, "sites": [["Ce", "3f", 0.4157, 0, 0], ["Pd", "1a", 0, 0, 0], ["Pd", "2d", "1/3", "2/3", 0.5], ["Sn", "3g", 0.7512, 0, 0.5]], "relaxed_in": "r²SCAN", "starting_structure": "a calculated one from the Materials Project"}, "ground_state": {"method": "r²SCAN", "program": "our DFT code", "energy_above_hull_meV_per_atom": 0, "magnetic_order": "antiferromagnetic", "kind_of_order_is_decided_in_this_method": false}, "notes_on_the_results": {"notes": ["The remaining notes are on the crystal's structure and ground state.", "The magnetic order is undecided, since the lowest states are too close to rank with confidence.", "Spin–orbit coupling takes the ground state's density of states at the Fermi level from 0.31 to 0.39 per eV per atom."]}, "run_times": {"this_property": ["Our DFT code, r²SCAN single point with Bader charges (18 atoms, 294 k-points, spin-polarised): 2.6 min on 16 vCPUs (AMD EPYC)."]}}